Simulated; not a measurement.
{"formula": "Rb3SmV2O8", "space_group": "P-3m1", "property": "band gap", "method": {"name": "HSE06, without phonons or spin–orbit coupling", "program": "our DFT code"}, "notes": ["HSE06's band edges were sought on its k-mesh, at points where the ground state's bands lie at or near their edges, and where its own levels pointed to a narrower gap. So a place that symmetry doesn't fix is usually taken from those bands, and is only rough.", "Real 4f levels can lie within the gap, and absorb light below it.", "Coordinates of k are in the reciprocal axes of the conventional cell.", "The remaining notes are on the crystal's structure and ground state.", "Sm is calculated as trivalent, with its 4f electrons held in the core, so their moment and levels are left out. Its PAW file is pslibrary's, regenerated with an added f projector that was set by agreement with VASP.", "Sm's empty 4f level may really lie below the conduction band, and narrow the gap."], "values": {"band_gap_eV": 4.97, "gap_type": "indirect", "valence_top_at": "M", "conduction_bottom_at": "Γ", "least_direct_gap_eV": 5.08, "least_direct_gap_at": "near k = (0.03, 0, 0.16)"}, "structure": {"cell": {"a": 6.066, "c": 7.881}, "sites": [["Rb", "1a", 0, 0, 0], ["Rb", "2d", "1/3", "2/3", 0.3037], ["Sm", "1b", 0, 0, 0.5], ["V", "2d", "1/3", "2/3", 0.7496], ["O", "2d", "1/3", "2/3", 0.9587], ["O", "6i", 0.1779, 0.8221, 0.6742]], "relaxed_in": "r²SCAN", "starting_structure": "a calculated one from the Alexandria database"}, "ground_state": {"method": "r²SCAN", "program": "our DFT code", "energy_above_hull_meV_per_atom": 0, "band_gap_eV": 3.81, "magnetic_order_without_4f_moments": "none"}, "notes_on_the_results": {"on_the_method": {"known_error": "In our tests on 35 oxides of early transition metals to which it gave over 4 eV, HSE06's gap was always wider than the measured one, mostly an edge of absorption, by 1.0 eV on average."}}, "run_times": {"this_property": ["Our DFT code, HSE06 single point with band energies (14 atoms, 18 k-points, bands at 3 k-points): 47 s on 16 vCPUs (Intel Xeon)."]}}